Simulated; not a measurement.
{"formula": "Rb4ZrS4", "space_group": "P4_2/nmc", "property": "band gap", "method": {"name": "HSE06, without phonons or spin–orbit coupling, but for the values that name the coupling", "program": "dft", "known_error": "In our tests on crystals other than halides to which it gave 4 to 6 eV, HSE06 missed 14 measured band gaps by 0.4 eV on average, nearly always too narrow, and 28 edges of absorption by as much, either way."}, "caution": "The crystal's structure or ground state is in some doubt; see the notes after the results.", "structure": {"origin_choice": 2, "cell": {"a": 9.148, "c": 7.335}, "sites": [["Rb", "8g", 0.25, 0.029, 0.6136], ["Zr", "2a", 0.75, 0.25, 0.75], ["S", "8g", 0.25, 0.5357, 0.0591]], "relaxed_in": "r²SCAN+rVV10", "starting_structure": "a calculated one from the Alexandria database"}, "values": {"band_gap_eV": 4.15, "gap_type": "direct", "valence_top_at": "Γ", "conduction_bottom_at": "Γ", "least_direct_gap_eV": 4.15, "band_gap_with_spin_orbit_eV": 4.13}, "ground_state": {"method": "r²SCAN+rVV10", "program": "dft", "energy_above_hull_meV_per_atom": 9, "band_gap_eV": 3.58, "magnetic_order": "none"}, "notes_on_the_results": {"notes": ["The gap with spin–orbit coupling is HSE06's, less the 0.02 eV that the coupling takes from the gap in r²SCAN on this structure.", "The remaining notes are on the crystal's structure and ground state.", "The crystal lies 9 meV per atom above another structure of this formula, one built by analogy with a form of Rb₄SnS₄, in space group P-43n."]}, "run_times": {"this_property": ["HSE06 single point with band energies (18 atoms, 8 k-points, bands at 2 k-points): 17 s on 16 vCPUs (AMD EPYC).", "r²SCAN single point, 2 runs (18 atoms): 6 s (3×3×3 k-mesh) and 14 s (72 k-points) on 4 vCPUs (Intel Xeon).", "r²SCAN single point with band energies (18 atoms, 3×3×3 k-mesh, bands at 27 k-points): 15 s on 16 vCPUs (Intel Xeon).", "r²SCAN single point with band energies (18 atoms, 3×3×3 k-mesh, bands at 8 k-points): 10 s on 4 vCPUs (Intel Xeon).", "r²SCAN+SOC single point with band energies (18 atoms, 3×3×3 k-mesh, with a search for the band edges over many further k-points): 25 s on 16 vCPUs (Intel Xeon).", "Together these used 17 vCPU-minutes.", "Of these, the runs added for a study of the band edges with spin–orbit coupling (methods run: r²SCAN, r²SCAN+SOC) used 13 vCPU-minutes.", "A calculation may also rest on runs that weren't added for it."]}}